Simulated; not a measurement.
{"material": "amorphous Si₆₂Na₂₅Al₁₃ oxide", "family": "silicate glasses and oxynitrides", "design": {"base": "Si", "second": "Al", "second_percent": 13, "third": "Na", "third_percent": 25, "fourth": null, "fourth_percent": 0, "nitrogen": 0}, "nominal_atomic_percent": {"Al": 5.08, "Na": 9.77, "O": 60.94, "Si": 24.22}, "method": "One cell of this glass, which learned potentials quenched from the melt and DFT then relaxed. One cell's values scatter about the glass's. Springs kept the hot anions from pairing. So fast a quench leaves more disorder than a real glass has, and the composition may really crystallise or unmix. VASP then calculated the cells in r²SCAN+rVV10 at one k-point, without spin. A cell counts as relaxed if no force is over 0.15 eV/Å. A learned potential proposes how the ions follow a strain or a field, and directions in which it slides are pinned. That can leave one cell's modulus a fifth too high. The moduli are Voigt's averages, an upper bound. Neighbours are counted within 1.32 times the cation's usual distance to its three nearest anions, and their means are over the cations. The mean bond length averages each kind of bond's median. The formation energy is from the elements' crystals and molecules, whose runs had their own cutoff and k-meshes, with no correction. The electrons' responses are plain r²SCAN's. The spectrum is of independent electrons on a finer mesh, with the empty bands raised by HSE06's shift. Tauc's line is fitted where α is 30,000 to 200,000 per cm, and no gap is given where it ends well below the cells' lowest transitions. The index is at 633 nm, from ε∞ in a finite field, with that spectrum's dispersion.", "check_against_measurements": {"summary": "Against measurements on dense films and bulk glasses of oxides and oxynitrides, this method's mean error, and its root-mean-square error in a change, were: density 1% low and 5% (45 cases); Young's modulus 18% low and 21% (29 cases); index 1% high and 3% (34 cases); dielectric constant κ 3% low and 37% (76 cases); Tauc gap 13% low and 23% (31 cases, and 1 with no value). Over amorphous materials of all sorts, they were 1% high and 2% for 50 bond lengths, and 1% high and 13% for 53 coordination numbers. No formation energy or thermal conductivity was compared.", "properties": {"density": {"bar": "met", "least_change_taken_as_resolved": "12%"}, "Young's modulus": {"bar": "missed, with an error in a change of 21% (23% among films), against a bar of 11% and 64% for predicting no change", "least_change_taken_as_resolved": "26%"}, "refractive index": {"bar": "missed, with an error in a change of 4.1% among films, against a bar of 3.5% and 19% for predicting no change", "least_change_taken_as_resolved": "7%"}, "dielectric constant κ": {"bar": "missed, with an error in a change of 37% (45% among films), against a bar of 15% and 90% for predicting no change", "least_change_taken_as_resolved": "57%"}, "Tauc gap": {"bar": "missed, with an error in a change of 23%, against a bar of 9% and 39% for predicting no change", "least_change_taken_as_resolved": "26%"}, "mean bond length": {"bar": "missed, with an error in a change of 2.7% among films, against a bar of 2% and 22% for predicting no change", "least_change_taken_as_resolved": "4%"}, "mean coordination number": {"bar": "missed, with an error in a change of 13% (15% among films), against a bar of 10% and 69% for predicting no change", "least_change_taken_as_resolved": "17%"}}}, "atoms_in_the_cell": {"Al": 6, "Na": 10, "O": 62, "Si": 24}, "density_g_per_cm3": 2.504, "youngs_modulus_gpa": 78.407, "mean_coordination": 4.375, "mean_bond_length_angstrom": 1.899, "formation_energy_ev_per_atom": -2.924, "static_dielectric_constant": 5.534, "refractive_index": 1.517, "tauc_gap_ev": 6.346, "bulk_modulus_gpa": 52.474, "shear_modulus_gpa": 31.339, "electronic_dielectric_constant": 2.272, "hse06_gap_between_levels_at_gamma_ev": 5.186, "failures": [], "structure_from_the_learned_potential": {"cubic_cell_side_angstrom": 11.115, "positions_angstrom": {"Al": [[9.5, 5.186, 5.754], [3.78, 5.618, 2.882], [2.891, 9.898, 8.066], [1.268, 5.566, 10.016], [10.256, 7.792, 10.816], [6.057, 9.75, 4.352]], "Na": [[9.581, 9.952, 8.928], [0.013, 5.8, 2.093], [5.388, 7.049, 5.733], [0.008, 9.517, 6.384], [9.587, 6.439, 8.298], [8.306, 0.486, 6.492], [5.456, 1.63, 1.704], [1.915, 6.278, 6.319], [1.437, 10.745, 10.531], [3.658, 7.53, 10.941]], "O": [[3.413, 0.072, 9.298], [1.276, 1.838, 4.482], [7.131, 8.54, 1.747], [3.61, 2.768, 9.215], [0.186, 4.371, 9.402], [6.831, 8.007, 7.269], [9.899, 2.387, 10.804], [8.979, 9.448, 6.689], [2.453, 4.613, 2.375], [0.142, 0.439, 8.935], [5.649, 1.269, 9.974], [6.042, 10.95, 5.626], [6.265, 2.394, 5.56], [7.255, 8.557, 4.799], [9.431, 7.249, 1.352], [7.742, 3.574, 3.223], [3.941, 3.088, 0.639], [3.591, 7.29, 2.232], [0.447, 6.605, 0.011], [8.904, 6.815, 6.065], [3.902, 1.329, 5.023], [5.358, 4.544, 10.022], [3.49, 6.408, 4.508], [8.965, 10.413, 2.152], [8.363, 3.921, 6.142], [7.649, 3.304, 9.745], [1.836, 6.411, 8.591], [4.548, 8.865, 4.257], [5.298, 4.768, 2.68], [4.475, 9.129, 7.695], [10.143, 3.234, 2.052], [7.432, 5.772, 9.006], [10.832, 4.861, 6.864], [0.479, 9.479, 2.131], [5.871, 7.826, 9.66], [6.132, 4.062, 7.564], [6.318, 4.983, 5.021], [9.987, 4.696, 4.137], [10.928, 8.066, 9.017], [1.277, 2.786, 0.844], [3.176, 2.107, 2.698], [6.657, 10.155, 8.872], [8.265, 0.866, 9.377], [7.544, 6.192, 2.973], [10.324, 9.586, 11.096], [1.093, 2.618, 7.557], [1.788, 8.569, 7.178], [0.078, 10.634, 4.346], [2.035, 0.084, 7.073], [6.407, 10.727, 2.896], [2.48, 10.886, 3.363], [10.994, 0.711, 1.346], [7.049, 6.366, 0.433], [2.327, 8.903, 9.569], [2.834, 5.034, 10.597], [9.672, 2.81, 8.184], [10.714, 0.886, 6.401], [4.9, 1.308, 7.476], [7.062, 10.86, 0.369], [9.727, 1.923, 4.224], [1.884, 8.49, 4.052], [8.604, 7.816, 9.972]], "Si": [[1.379, 7.962, 8.633], [6.72, 4.876, 3.413], [9.371, 3.363, 3.474], [4.316, 1.323, 8.975], [5.236, 1.176, 5.924], [7.406, 10.121, 1.792], [6.645, 4.367, 9.074], [11.06, 3.686, 7.982], [10.385, 10.3, 1.39], [1.238, 9.863, 3.486], [3.399, 7.888, 3.75], [6.875, 0.211, 9.944], [10.85, 2.276, 0.959], [2.707, 1.255, 3.977], [0.804, 0.983, 7.617], [10.992, 1.088, 4.837], [5.891, 8.821, 8.326], [8.944, 2.349, 9.526], [8.088, 8.254, 6.162], [7.24, 7.004, 10.068], [7.874, 7.093, 1.654], [6.786, 3.828, 6.098], [2.644, 3.209, 1.629], [3.91, 3.899, 10.327]]}}, "structure_relaxed_by_dft": {"cubic_cell_side_angstrom": 11.092, "positions_angstrom": {"Al": [[9.489, 5.157, 5.733], [3.763, 5.605, 2.887], [2.879, 9.874, 8.025], [1.272, 5.543, 10.018], [10.227, 7.786, 10.795], [6.064, 9.747, 4.347]], "Na": [[9.561, 9.919, 8.918], [11.068, 5.817, 2.107], [5.363, 7.044, 5.743], [0.027, 9.514, 6.385], [9.568, 6.46, 8.265], [8.295, 0.453, 6.569], [5.573, 2.018, 2.173], [1.904, 6.255, 6.306], [1.45, 10.734, 10.513], [3.672, 7.493, 10.922]], "O": [[3.377, 0.09, 9.244], [1.262, 1.813, 4.469], [7.066, 8.549, 1.737], [3.592, 2.788, 9.194], [0.225, 4.322, 9.401], [6.82, 7.978, 7.236], [9.903, 2.306, 10.772], [8.982, 9.401, 6.694], [2.431, 4.614, 2.37], [0.146, 0.413, 8.902], [5.639, 1.285, 9.894], [6.081, 10.931, 5.64], [6.19, 2.417, 5.478], [7.261, 8.546, 4.768], [9.392, 7.274, 1.355], [7.711, 3.571, 3.193], [3.958, 3.092, 0.653], [3.608, 7.278, 2.233], [0.421, 6.58, 0.014], [8.882, 6.776, 6.038], [3.899, 1.226, 4.968], [5.366, 4.541, 10.0], [3.498, 6.399, 4.513], [8.926, 10.398, 2.151], [8.361, 3.864, 6.077], [7.67, 3.301, 9.776], [1.831, 6.381, 8.583], [4.548, 8.869, 4.261], [5.272, 4.711, 2.705], [4.46, 9.107, 7.643], [10.113, 3.221, 2.023], [7.437, 5.751, 8.977], [10.813, 4.851, 6.857], [0.423, 9.392, 2.142], [5.842, 7.791, 9.615], [6.17, 3.992, 7.562], [6.325, 5.004, 5.031], [9.969, 4.689, 4.106], [10.91, 8.05, 9.006], [1.292, 2.76, 0.833], [3.175, 2.127, 2.716], [6.633, 10.124, 8.84], [8.239, 0.861, 9.3], [7.5, 6.209, 2.967], [10.296, 9.582, 11.062], [1.1, 2.598, 7.52], [1.791, 8.532, 7.162], [0.054, 10.593, 4.335], [2.012, 0.055, 7.008], [6.391, 10.752, 2.903], [2.427, 10.853, 3.28], [10.993, 0.688, 1.389], [7.024, 6.36, 0.427], [2.334, 8.883, 9.548], [2.851, 5.046, 10.597], [9.656, 2.811, 8.159], [10.667, 0.883, 6.383], [4.849, 1.338, 7.423], [7.063, 10.84, 0.337], [9.69, 1.91, 4.19], [1.882, 8.462, 4.057], [8.578, 7.814, 9.946]], "Si": [[1.382, 7.937, 8.622], [6.704, 4.887, 3.418], [9.346, 3.351, 3.449], [4.29, 1.34, 8.934], [5.222, 1.16, 5.89], [7.362, 10.132, 1.778], [6.661, 4.338, 9.07], [11.055, 3.67, 7.969], [10.348, 10.265, 1.394], [1.207, 9.813, 3.471], [3.406, 7.882, 3.753], [6.851, 0.217, 9.9], [10.845, 2.246, 0.958], [2.683, 1.219, 3.942], [0.799, 0.966, 7.58], [10.945, 1.071, 4.816], [5.873, 8.794, 8.285], [8.941, 2.327, 9.503], [8.081, 8.225, 6.135], [7.22, 6.987, 10.034], [7.833, 7.111, 1.649], [6.779, 3.805, 6.071], [2.646, 3.207, 1.624], [3.92, 3.9, 10.319]]}}, "run_times": ["melt and quench on the learned potential PET-MAD-S 1.6 (with VASP's single points, to correct its pressure), 6 runs (97 to 104 atoms): 5,758 to 8,259 s each on 4 vCPUs (AMD EPYC).", "r²SCAN+rVV10 relaxation in VASP, 6 runs (97 to 104 atoms): 707 to 5,984 s each on 16 vCPUs (AMD EPYC, Intel Xeon).", "r²SCAN response to a field in VASP, 4 runs (98 to 104 atoms): 1,152 to 1,561 s each on 16 vCPUs (AMD EPYC).", "r²SCAN+rVV10 force constants in VASP, 4 runs (98 to 104 atoms): 1,080 to 1,692 s each on 16 vCPUs (AMD EPYC).", "r²SCAN+rVV10 elastic constants in VASP, 6 runs (97 to 104 atoms): 1,643 to 2,163 s each on 16 vCPUs (AMD EPYC, Intel Xeon).", "HSE06 levels in VASP, 4 runs (98 to 104 atoms): 97 to 210 s each on 16 vCPUs (AMD EPYC, Intel Xeon).", "r²SCAN optical spectrum in VASP, 4 runs (98 to 104 atoms): 419 to 712 s each on 16 vCPUs (AMD EPYC, Intel Xeon).", "r²SCAN response to a field in VASP (again, by damped steps, as the Born charges had missed their sum rule), 2 runs (98 to 102 atoms): 1,530 to 2,074 s each on 16 vCPUs (AMD EPYC)."]}